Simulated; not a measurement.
{"material": "amorphous Ta₀.₉Al₀.₁O₂.₄ on Ge", "family": "amorphous insulators on silicon, germanium and other cubic channels", "design": {"channel": "Ge", "host": "Ta", "guest": "Al", "share": 0.1, "nitrogen": 0}, "what": "one periodic stack of amorphous Ta₀.₉Al₀.₁O₂.₄ and Ge(001), with two interfaces", "formula": "Al4Ta32Ge88O102", "method": "A stack is periodic, with two abrupt interfaces on Ge(001), and has no native oxide, interlayer, hydrogen or fixed charge. The insulator has just enough extra anions to take the electrons of the faces' cut bonds. The insulator was melted and quenched between the faces by the learned potential PET-MAD, with every mass set to 25 u, under restraints that keep the channel whole, its back bonds free of anions, the anions apart and the film unpolarised. Then r²SCAN relaxed it for up to about eight steps at one k-point, with the channel's inner planes held, and lined up the two sides by the potentials at their atoms. The insulator's edges are medians over 6 cells of the glass alone, which PET-MAD quenched and r²SCAN relaxed. They are from PBE0 with 1/ε∞ of exact exchange, in one snapshot of PET-MAD's zero-point and 300 K vibrations. The channel's edges are HSE06's at r²SCAN's lattice, with the valence edge raised as spin–orbit coupling raises r²SCAN's. The code is our DFT code, but for the channel's lattice and spin–orbit shift and the glass's ε∞, which are VASP's.", "check_against_measurements": {"summary": "This method failed its check, against internal photoemission from one group on 12 channels and photoemission from seven groups on silicon. Between channels, a change in the insulator's conduction edge over the channel's valence edge was 0.68 eV off (root mean square), where 0.5 was allowed and predicting no change gives 0.70. A change of insulator was 0.69 eV off for electrons, against 0.64, and 0.87 for holes, against 0.92. Without silica, both were about twice as far off as predicting no change. Against internal photoemission, the conduction edges of insulators other than silica lay 0.5 eV too low on silicon, on average, and 0.5 eV too high on germanium. Barriers for holes were 0.7 eV too high on average, and Al₂O₃'s and HfO₂'s on silicon 0.9 to 2.3 eV too high. Nine of the alloy channels weren't compared, SiGe among them. The channel's gap, which the barrier for electrons subtracts, is unchecked, as are the density, the permittivity and the bonds.", "properties": {}}, "caveats": ["The potential feels no long-range field, and it sets where the ions near the interface end up, and so the interface's dipole. Melting eight pairs again in r²SCAN moved their mean barriers by up to 0.7 eV, and the standard errors leave that out.", "A stack has a gap if r²SCAN gives it over 0.3 eV at its one k-point. The others are averaged in, and the mean is unsound if they are the majority.", "By our own rule, a cell is partly crystallised if its cations' strongest Bragg peak is over half a perfect crystal's. Glassy ones have 0.15 to 0.4 of it, and some lie between.", "The hybrid's gaps of these glasses can miss those of real films by about 2 eV either way. Silica's is 9.9 eV against a measured 8.9 (Afanas'ev and Stesmans, 2000)."], "this_stack": {"electron_barrier_ev": 1.882, "hole_barrier_ev": 3.247, "r2scan_gap_at_one_k_point_ev": 0.88}, "mean_of_all_stacks": {"electron_barrier_ev": 1.615, "hole_barrier_ev": 3.513, "percent_with_a_gap": 90.0}, "partly_crystallised": false, "strongest_bragg_peak_of_the_cations": 0.238, "mean_atom_of_the_channel_faces": {"bonds_to_insulator_anions": 2.062, "bonds_to_insulator_cations": 0.0, "bonds_along_the_face": 0.0, "share_with_under_four_bonds": 0.0}, "largest_force_left_ev_angstrom": 0.05, "quench_ps": 13.8, "structure_from_learned_potential": {"lattice_angstrom": [[11.361, 0.0, 0.0], [0.0, 11.361, 0.0], [0.0, 0.0, 32.971]], "sites_fractional": [["Ge", 0.9996, 0.0361, 0.435], ["Ge", 0.2256, 0.2297, 0.4333], ["Ge", 0.0169, 0.5169, 0.4216], ["Ge", 0.2213, 0.7249, 0.4379], ["Ge", 0.5254, 0.9967, 0.4215], ["Ge", 0.8085, 0.3151, 0.4353], ["Ge", 0.5183, 0.5272, 0.4326], ["Ge", 0.7255, 0.7326, 0.4241], ["Ge", 0.1346, 0.3736, 0.3858], ["Ge", 0.3793, 0.1297, 0.3908], ["Ge", 0.1182, 0.8798, 0.3955], ["Ge", 0.3687, 0.6294, 0.3906], ["Ge", 0.635, 0.385, 0.3925], ["Ge", 0.8765, 0.1461, 0.3884], ["Ge", 0.6287, 0.8678, 0.3775], ["Ge", 0.8754, 0.6307, 0.3842], ["Ge", 0.0044, 0.2553, 0.3434], ["Ge", 0.2507, 0.9997, 0.3486], ["Ge", 0.0032, 0.7595, 0.3458], ["Ge", 0.2562, 0.5019, 0.3449], ["Ge", 0.5051, 0.256, 0.3479], ["Ge", 0.7573, 0.008, 0.3444], ["Ge", 0.4919, 0.7443, 0.343], ["Ge", 0.7513, 0.5014, 0.3442], ["Ge", 0.125, 0.125, 0.3015], ["Ge", 0.375, 0.375, 0.3015], ["Ge", 0.125, 0.625, 0.3015], ["Ge", 0.375, 0.875, 0.3015], ["Ge", 0.625, 0.125, 0.3015], ["Ge", 0.875, 0.375, 0.3015], ["Ge", 0.625, 0.625, 0.3015], ["Ge", 0.875, 0.875, 0.3015], ["Ge", 0.0, 0.0, 0.2584], ["Ge", 0.25, 0.25, 0.2584], ["Ge", 0.0, 0.5, 0.2584], ["Ge", 0.25, 0.75, 0.2584], ["Ge", 0.5, 0.0, 0.2584], ["Ge", 0.75, 0.25, 0.2584], ["Ge", 0.5, 0.5, 0.2584], ["Ge", 0.75, 0.75, 0.2584], ["Ge", 0.125, 0.375, 0.2154], ["Ge", 0.375, 0.125, 0.2154], ["Ge", 0.125, 0.875, 0.2154], ["Ge", 0.375, 0.625, 0.2154], ["Ge", 0.625, 0.375, 0.2154], ["Ge", 0.875, 0.125, 0.2154], ["Ge", 0.625, 0.875, 0.2154], ["Ge", 0.875, 0.625, 0.2154], ["Ge", 0.0, 0.25, 0.1723], ["Ge", 0.25, 0.0, 0.1723], ["Ge", 0.0, 0.75, 0.1723], ["Ge", 0.25, 0.5, 0.1723], ["Ge", 0.5, 0.25, 0.1723], ["Ge", 0.75, 0.0, 0.1723], ["Ge", 0.5, 0.75, 0.1723], ["Ge", 0.75, 0.5, 0.1723], ["Ge", 0.125, 0.125, 0.1292], ["Ge", 0.375, 0.375, 0.1292], ["Ge", 0.125, 0.625, 0.1292], ["Ge", 0.375, 0.875, 0.1292], ["Ge", 0.625, 0.125, 0.1292], ["Ge", 0.875, 0.375, 0.1292], ["Ge", 0.625, 0.625, 0.1292], ["Ge", 0.875, 0.875, 0.1292], ["Ge", 0.0038, 0.9968, 0.0846], ["Ge", 0.2476, 0.2517, 0.0885], ["Ge", 0.9986, 0.5005, 0.0858], ["Ge", 0.2513, 0.752, 0.085], ["Ge", 0.5042, 0.9951, 0.0841], ["Ge", 0.7565, 0.2425, 0.0836], ["Ge", 0.5039, 0.4962, 0.0864], ["Ge", 0.752, 0.7496, 0.0849], ["Ge", 0.118, 0.367, 0.0454], ["Ge", 0.3715, 0.1271, 0.0481], ["Ge", 0.1308, 0.8754, 0.0402], ["Ge", 0.3805, 0.6265, 0.0447], ["Ge", 0.6294, 0.3698, 0.0435], ["Ge", 0.8802, 0.1121, 0.038], ["Ge", 0.6301, 0.8693, 0.0382], ["Ge", 0.8849, 0.6304, 0.0421], ["Ge", 0.0291, 0.2231, 0.9981], ["Ge", 0.2442, 0.025, 0.0013], ["Ge", 0.0065, 0.7563, 0.9949], ["Ge", 0.2622, 0.4823, 0.0081], ["Ge", 0.4948, 0.2436, 0.0047], ["Ge", 0.789, 0.9529, 0.9944], ["Ge", 0.5231, 0.7162, 0.997], ["Ge", 0.7392, 0.5165, 0.0046], ["O", 0.9476, 0.4763, 0.8942], ["Ta", 0.3622, 0.3886, 0.5169], ["O", 0.1115, 0.6139, 0.4497], ["Ta", 0.6426, 0.575, 0.6842], ["O", 0.7814, 0.8421, 0.7442], ["Ta", 0.2929, 0.2467, 0.8472], ["O", 0.2343, 0.5788, 0.595], ["Ta", 0.5341, 0.1279, 0.6484], ["O", 0.2, 0.8752, 0.9037], ["O", 0.8111, 0.4694, 0.9614], ["O", 0.3969, 0.3924, 0.7417], ["Ta", 0.3792, 0.8361, 0.7769], ["O", 0.583, 0.2654, 0.6085], ["O", 0.7337, 0.9202, 0.8583], ["Ta", 0.1635, 0.692, 0.7179], ["O", 0.3087, 0.7358, 0.6917], ["Al", 0.9362, 0.5897, 0.8604], ["O", 0.9248, 0.8474, 0.8041], ["O", 0.9139, 0.2361, 0.8803], ["Ta", 0.3903, 0.6252, 0.5885], ["O", 0.7334, 0.607, 0.7872], ["O", 0.7917, 0.8225, 0.4611], ["O", 0.8936, 0.0279, 0.4749], ["O", 0.6013, 0.8599, 0.5043], ["Ta", 0.5048, 0.1084, 0.5555], ["O", 0.6206, 0.6383, 0.449], ["O", 0.7322, 0.9935, 0.9462], ["Ta", 0.0484, 0.4025, 0.6836], ["Ta", 0.4502, 0.8131, 0.6725], ["O", 0.5037, 0.8392, 0.7323], ["O", 0.9534, 0.2679, 0.6647], ["O", 0.7537, 0.3061, 0.8112], ["Ta", 0.7427, 0.959, 0.4912], ["O", 0.4373, 0.7079, 0.5409], ["O", 0.9925, 0.4165, 0.5456], ["O", 0.1012, 0.5668, 0.6838], ["O", 0.6716, 0.1556, 0.8797], ["O", 0.1598, 0.3267, 0.7161], ["O", 0.3379, 0.9879, 0.9599], ["O", 0.3129, 0.9762, 0.7432], ["Ta", 0.6377, 0.1289, 0.9389], ["O", 0.7495, 0.2396, 0.9494], ["Ta", 0.8831, 0.5673, 0.7607], ["O", 0.2029, 0.5446, 0.7526], ["O", 0.431, 0.8392, 0.876], ["O", 0.4872, 0.2587, 0.9468], ["O", 0.4665, 0.734, 0.9473], ["O", 0.2489, 0.4944, 0.9546], ["Ta", 0.779, 0.0542, 0.5797], ["Al", 0.6387, 0.901, 0.7539], ["O", 0.0676, 0.9864, 0.7668], ["O", 0.5987, 0.1367, 0.8133], ["O", 0.9194, 0.423, 0.4504], ["O", 0.6512, 0.042, 0.4504], ["Al", 0.1464, 0.73, 0.9063], ["O", 0.45, 0.2726, 0.855], ["O", 0.2898, 0.1945, 0.7855], ["O", 0.0922, 0.4105, 0.6256], ["Ta", 0.5896, 0.4316, 0.608], ["O", 0.4026, 0.7694, 0.6185], ["O", 0.2506, 0.3202, 0.5651], ["O", 0.0267, 0.7194, 0.8718], ["O", 0.8713, 0.0497, 0.6257], ["O", 0.6962, 0.1475, 0.6673], ["O", 0.0897, 0.7021, 0.9551], ["O", 0.8187, 0.9309, 0.5463], ["Ta", 0.8859, 0.8329, 0.8565], ["O", 0.2549, 0.3187, 0.8987], ["O", 0.8527, 0.2035, 0.5643], ["O", 0.4597, 0.2433, 0.5291], ["O", 0.8958, 0.8523, 0.9747], ["Ta", 0.3373, 0.9595, 0.9032], ["O", 0.5927, 0.7318, 0.6697], ["O", 0.983, 0.6925, 0.7492], ["O", 0.5512, 0.9083, 0.8026], ["Ta", 0.217, 0.0409, 0.783], ["O", 0.7099, 0.3841, 0.8877], ["O", 0.6248, 0.0323, 0.6001], ["O", 0.6632, 0.0893, 0.5295], ["O", 0.0706, 0.8242, 0.704], ["O", 0.7068, 0.5325, 0.6289], ["Ta", 0.2496, 0.3937, 0.7616], ["O", 0.5504, 0.6418, 0.8526], ["Ta", 0.8584, 0.1364, 0.6798], ["Ta", 0.3663, 0.3865, 0.9336], ["Ta", 0.1487, 0.4405, 0.5725], ["Ta", 0.8414, 0.3445, 0.5379], ["O", 0.562, 0.5609, 0.7354], ["Ta", 0.862, 0.3614, 0.9212], ["Ta", 0.5984, 0.0059, 0.85], ["O", 0.2323, 0.7675, 0.766], ["O", 0.6659, 0.0462, 0.7431], ["O", 0.4562, 0.2169, 0.6856], ["O", 0.4341, 0.8993, 0.449], ["O", 0.4556, 0.501, 0.91], ["O", 0.2872, 0.7678, 0.4837], ["O", 0.856, 0.0996, 0.8059], ["O", 0.5847, 0.111, 0.994], ["O", 0.7795, 0.2931, 0.4881], ["O", 0.2381, 0.388, 0.819], ["Ta", 0.5722, 0.5819, 0.7962], ["O", 0.1182, 0.1465, 0.8296], ["O", 0.7843, 0.5902, 0.7087], ["Ta", 0.9622, 0.1171, 0.8475], ["O", 0.4594, 0.4666, 0.4776], ["O", 0.8139, 0.6872, 0.8635], ["O", 0.1432, 0.1281, 0.9795], ["O", 0.436, 0.685, 0.7894], ["O", 0.9477, 0.5334, 0.8111], ["O", 0.9633, 0.976, 0.8778], ["Ta", 0.4385, 0.6749, 0.8936], ["Ta", 0.7243, 0.1823, 0.7684], ["O", 0.4137, 0.9848, 0.5319], ["O", 0.9458, 0.4426, 0.7279], ["O", 0.8489, 0.2084, 0.7316], ["O", 0.4789, 0.5543, 0.631], ["O", 0.2422, 0.5013, 0.5234], ["O", 0.4662, 0.4706, 0.5638], ["O", 0.9145, 0.9978, 0.7044], ["O", 0.2809, 0.2989, 0.4767], ["O", 0.3765, 0.3723, 0.9952], ["O", 0.9854, 0.2982, 0.955], ["O", 0.2771, 0.6566, 0.8888], ["O", 0.6328, 0.6133, 0.9837], ["O", 0.2997, 0.9367, 0.8178], ["O", 0.1137, 0.1338, 0.4525], ["Al", 0.5144, 0.3363, 0.7133], ["O", 0.5161, 0.0257, 0.9012], ["Ta", 0.948, 0.8762, 0.7432], ["O", 0.716, 0.4155, 0.5621], ["Ta", 0.6314, 0.3044, 0.8473], ["O", 0.4196, 0.1166, 0.6039], ["O", 0.6242, 0.2902, 0.745], ["O", 0.4808, 0.9719, 0.6647], ["Ta", 0.4367, 0.8405, 0.5042], ["O", 0.2969, 0.0952, 0.8755], ["O", 0.5834, 0.4116, 0.6726], ["O", 0.5536, 0.4314, 0.8144]]}, "structure_after_r2scan": {"lattice_angstrom": [[11.361, 0.0, 0.0], [0.0, 11.361, 0.0], [0.0, 0.0, 32.971]], "sites_fractional": [["Ge", 0.0, 0.0326, 0.4332], ["Ge", 0.2229, 0.225, 0.4321], ["Ge", 0.0121, 0.5117, 0.4215], ["Ge", 0.2168, 0.7177, 0.4368], ["Ge", 0.5215, 0.9928, 0.4206], ["Ge", 0.804, 0.3107, 0.434], ["Ge", 0.5149, 0.5235, 0.432], ["Ge", 0.7217, 0.7268, 0.4238], ["Ge", 0.1318, 0.3706, 0.3857], ["Ge", 0.3782, 0.1278, 0.3905], ["Ge", 0.117, 0.8753, 0.3957], ["Ge", 0.3657, 0.6258, 0.3906], ["Ge", 0.6326, 0.3834, 0.3924], ["Ge", 0.8766, 0.1441, 0.3883], ["Ge", 0.6275, 0.8652, 0.3776], ["Ge", 0.8736, 0.6281, 0.3841], ["Ge", 0.0026, 0.2537, 0.3426], ["Ge", 0.2491, 0.9973, 0.3482], ["Ge", 0.0018, 0.7576, 0.3453], ["Ge", 0.2541, 0.4993, 0.3442], ["Ge", 0.5037, 0.2541, 0.3471], ["Ge", 0.7559, 0.0065, 0.344], ["Ge", 0.49, 0.7419, 0.3426], ["Ge", 0.7494, 0.4996, 0.3437], ["Ge", 0.125, 0.125, 0.3015], ["Ge", 0.375, 0.375, 0.3015], ["Ge", 0.125, 0.625, 0.3015], ["Ge", 0.375, 0.875, 0.3015], ["Ge", 0.625, 0.125, 0.3015], ["Ge", 0.875, 0.375, 0.3015], ["Ge", 0.625, 0.625, 0.3015], ["Ge", 0.875, 0.875, 0.3015], ["Ge", 0.0, 0.0, 0.2584], ["Ge", 0.25, 0.25, 0.2584], ["Ge", 0.0, 0.5, 0.2584], ["Ge", 0.25, 0.75, 0.2584], ["Ge", 0.5, 0.0, 0.2584], ["Ge", 0.75, 0.25, 0.2584], ["Ge", 0.5, 0.5, 0.2584], ["Ge", 0.75, 0.75, 0.2584], ["Ge", 0.125, 0.375, 0.2154], ["Ge", 0.375, 0.125, 0.2154], ["Ge", 0.125, 0.875, 0.2154], ["Ge", 0.375, 0.625, 0.2154], ["Ge", 0.625, 0.375, 0.2154], ["Ge", 0.875, 0.125, 0.2154], ["Ge", 0.625, 0.875, 0.2154], ["Ge", 0.875, 0.625, 0.2154], ["Ge", 0.0, 0.25, 0.1723], ["Ge", 0.25, 0.0, 0.1723], ["Ge", 0.0, 0.75, 0.1723], ["Ge", 0.25, 0.5, 0.1723], ["Ge", 0.5, 0.25, 0.1723], ["Ge", 0.75, 0.0, 0.1723], ["Ge", 0.5, 0.75, 0.1723], ["Ge", 0.75, 0.5, 0.1723], ["Ge", 0.125, 0.125, 0.1292], ["Ge", 0.375, 0.375, 0.1292], ["Ge", 0.125, 0.625, 0.1292], ["Ge", 0.375, 0.875, 0.1292], ["Ge", 0.625, 0.125, 0.1292], ["Ge", 0.875, 0.375, 0.1292], ["Ge", 0.625, 0.625, 0.1292], ["Ge", 0.875, 0.875, 0.1292], ["Ge", 0.0009, 0.9987, 0.0853], ["Ge", 0.245, 0.2538, 0.089], ["Ge", 0.9963, 0.5016, 0.0866], ["Ge", 0.2501, 0.7529, 0.0858], ["Ge", 0.5017, 0.9971, 0.0848], ["Ge", 0.753, 0.2448, 0.0842], ["Ge", 0.5011, 0.4975, 0.0863], ["Ge", 0.7496, 0.7503, 0.0851], ["Ge", 0.1133, 0.3683, 0.0457], ["Ge", 0.3682, 0.129, 0.0485], ["Ge", 0.1272, 0.8754, 0.0414], ["Ge", 0.3753, 0.6271, 0.0441], ["Ge", 0.6241, 0.3696, 0.043], ["Ge", 0.8755, 0.1148, 0.0389], ["Ge", 0.6235, 0.8697, 0.0387], ["Ge", 0.8801, 0.6281, 0.0423], ["Ge", 0.0224, 0.225, 0.9993], ["Ge", 0.2361, 0.0277, 0.0036], ["Ge", 0.0006, 0.7571, 0.9973], ["Ge", 0.2573, 0.4813, 0.0093], ["Ge", 0.4886, 0.2449, 0.0047], ["Ge", 0.7836, 0.9545, 0.9972], ["Ge", 0.5179, 0.7172, 0.9971], ["Ge", 0.7331, 0.5169, 0.0051], ["O", 0.9323, 0.4702, 0.8935], ["Ta", 0.3579, 0.3834, 0.5158], ["O", 0.106, 0.6092, 0.4497], ["Ta", 0.6296, 0.5719, 0.6835], ["O", 0.7678, 0.8344, 0.745], ["Ta", 0.275, 0.2425, 0.8477], ["O", 0.23, 0.5678, 0.5965], ["Ta", 0.5231, 0.1234, 0.6472], ["O", 0.1905, 0.8729, 0.9054], ["O", 0.7971, 0.4664, 0.9607], ["O", 0.3859, 0.3878, 0.7409], ["Ta", 0.36, 0.8286, 0.7744], ["O", 0.5768, 0.2631, 0.6094], ["O", 0.7199, 0.9167, 0.8583], ["Ta", 0.1506, 0.6844, 0.7186], ["O", 0.2996, 0.7315, 0.6954], ["Al", 0.9236, 0.5863, 0.8606], ["O", 0.9134, 0.841, 0.8041], ["O", 0.9022, 0.2284, 0.8812], ["Ta", 0.3836, 0.6196, 0.5878], ["O", 0.7192, 0.5976, 0.7877], ["O", 0.7884, 0.8109, 0.4627], ["O", 0.8928, 0.0184, 0.4728], ["O", 0.5967, 0.8545, 0.5032], ["Ta", 0.4986, 0.1006, 0.5536], ["O", 0.6164, 0.6342, 0.4489], ["O", 0.7258, 0.989, 0.9484], ["Ta", 0.0363, 0.3966, 0.6827], ["Ta", 0.4383, 0.8095, 0.6726], ["O", 0.4904, 0.8368, 0.7324], ["O", 0.9386, 0.2631, 0.6646], ["O", 0.7393, 0.2994, 0.8109], ["Ta", 0.742, 0.9512, 0.4896], ["O", 0.4321, 0.7062, 0.5419], ["O", 0.9876, 0.4091, 0.5453], ["O", 0.0875, 0.5622, 0.6838], ["O", 0.6548, 0.1489, 0.8802], ["O", 0.1473, 0.3205, 0.7148], ["O", 0.3284, 0.9859, 0.9623], ["O", 0.2931, 0.9677, 0.7395], ["Ta", 0.6293, 0.1209, 0.9397], ["O", 0.7391, 0.2348, 0.9498], ["Ta", 0.8697, 0.5596, 0.7603], ["O", 0.1893, 0.5353, 0.7523], ["O", 0.4195, 0.8387, 0.8757], ["O", 0.476, 0.2575, 0.9473], ["O", 0.4594, 0.7329, 0.9472], ["O", 0.2385, 0.4887, 0.9558], ["Ta", 0.7728, 0.0511, 0.5781], ["Al", 0.625, 0.8938, 0.755], ["O", 0.0514, 0.9828, 0.7668], ["O", 0.5875, 0.1283, 0.8137], ["O", 0.9131, 0.419, 0.4506], ["O", 0.6495, 0.0342, 0.4498], ["Al", 0.1341, 0.7288, 0.9071], ["O", 0.4341, 0.2638, 0.8529], ["O", 0.2702, 0.1936, 0.7819], ["O", 0.0866, 0.4016, 0.6256], ["Ta", 0.5874, 0.4275, 0.6069], ["O", 0.3851, 0.7612, 0.6201], ["O", 0.2458, 0.3132, 0.5646], ["O", 0.0142, 0.7159, 0.8728], ["O", 0.8597, 0.0451, 0.6254], ["O", 0.6836, 0.1403, 0.6682], ["O", 0.0794, 0.7022, 0.9564], ["O", 0.8151, 0.9277, 0.5451], ["Ta", 0.8729, 0.8291, 0.8565], ["O", 0.2434, 0.3139, 0.8989], ["O", 0.8452, 0.2007, 0.5631], ["O", 0.4552, 0.2381, 0.5284], ["O", 0.8905, 0.8547, 0.9782], ["Ta", 0.3283, 0.9567, 0.9055], ["O", 0.5812, 0.731, 0.6696], ["O", 0.9692, 0.685, 0.7489], ["O", 0.5387, 0.9009, 0.8029], ["Ta", 0.2033, 0.0381, 0.7794], ["O", 0.6961, 0.3752, 0.8873], ["O", 0.6174, 0.0317, 0.5989], ["O", 0.6578, 0.0829, 0.5283], ["O", 0.0578, 0.8171, 0.7044], ["O", 0.7055, 0.5221, 0.6308], ["Ta", 0.2385, 0.3838, 0.7609], ["O", 0.5355, 0.6391, 0.8519], ["Ta", 0.8459, 0.13, 0.6794], ["Ta", 0.3562, 0.3835, 0.9339], ["Ta", 0.1438, 0.4328, 0.5722], ["Ta", 0.8356, 0.3413, 0.5361], ["O", 0.5489, 0.5594, 0.7349], ["Ta", 0.8486, 0.3557, 0.9216], ["Ta", 0.5817, 0.9975, 0.8507], ["O", 0.2107, 0.7596, 0.7683], ["O", 0.6554, 0.038, 0.744], ["O", 0.4443, 0.2112, 0.6845], ["O", 0.4283, 0.8981, 0.4486], ["O", 0.4436, 0.4993, 0.9104], ["O", 0.2866, 0.7572, 0.4823], ["O", 0.8455, 0.0963, 0.8064], ["O", 0.5741, 0.1094, 0.9944], ["O", 0.7735, 0.2866, 0.4868], ["O", 0.2274, 0.3831, 0.8187], ["Ta", 0.5578, 0.5768, 0.7958], ["O", 0.1101, 0.1424, 0.831], ["O", 0.7699, 0.5873, 0.7093], ["Ta", 0.9522, 0.1121, 0.8478], ["O", 0.4565, 0.4625, 0.4775], ["O", 0.8014, 0.6838, 0.8644], ["O", 0.1365, 0.1301, 0.981], ["O", 0.4202, 0.6811, 0.7887], ["O", 0.9345, 0.5309, 0.8111], ["O", 0.9509, 0.9707, 0.8779], ["Ta", 0.4272, 0.6727, 0.8938], ["Ta", 0.713, 0.1753, 0.7682], ["O", 0.4059, 0.9779, 0.5309], ["O", 0.9334, 0.4354, 0.7278], ["O", 0.8383, 0.2013, 0.7318], ["O", 0.4827, 0.557, 0.6293], ["O", 0.2385, 0.4965, 0.5238], ["O", 0.4596, 0.4646, 0.564], ["O", 0.9009, 0.9902, 0.7041], ["O", 0.2767, 0.295, 0.476], ["O", 0.3712, 0.3727, 0.9958], ["O", 0.9735, 0.2964, 0.9559], ["O", 0.2656, 0.6554, 0.8902], ["O", 0.6267, 0.6139, 0.9845], ["O", 0.2876, 0.9367, 0.8144], ["O", 0.1134, 0.1285, 0.4521], ["Al", 0.5025, 0.3297, 0.7126], ["O", 0.5073, 0.0171, 0.9044], ["Ta", 0.9343, 0.8691, 0.743], ["O", 0.7112, 0.413, 0.5614], ["Ta", 0.6164, 0.2968, 0.847], ["O", 0.4127, 0.1135, 0.602], ["O", 0.611, 0.2816, 0.7445], ["O", 0.4712, 0.9674, 0.6635], ["Ta", 0.4333, 0.8349, 0.5028], ["O", 0.2898, 0.0888, 0.8761], ["O", 0.5689, 0.4091, 0.6727], ["O", 0.5397, 0.4268, 0.8144]]}, "definitions": "The barrier for holes is the channel's valence edge less the insulator's, and that for electrons is the insulator's conduction edge less the channel's. By our own rule, the glass's valence edge passes over one filled level for every 20 anions, which in oxides usually puts it 0.2 to 0.7 eV under the highest, and with nitrogen can put it further. Its conduction edge passes over up to as many empty levels that are spread over fewer than ten atoms.", "run_times": ["r²SCAN and HSE06 on the channel's crystal in our DFT code (8 atoms): 44 s on 16 vCPUs (Intel Xeon).", "melt, quench and vibrations of the glass with PET-MAD, 6 runs (102 atoms): 797 to 1,451 s each on 4 vCPUs (AMD EPYC, Intel Xeon).", "r²SCAN relaxation of the glass in our DFT code, 6 runs (102 atoms): 92 to 294 s each on 16 vCPUs (AMD EPYC).", "levels of the glass in our DFT code, once with HSE06 and twice with dielectric-dependent PBE0, 6 runs (102 atoms): 207 to 438 s each on 16 vCPUs (AMD EPYC, Intel Xeon).", "melt and quench of the insulator on the channel with PET-MAD, 10 runs (226 atoms): 741 to 2,084 s each on 16 vCPUs (AMD EPYC, Intel Xeon).", "r²SCAN relaxation of the stack in our DFT code, 10 runs (226 atoms): 244 to 686 s each on 16 vCPUs (AMD EPYC, Intel Xeon)."]}